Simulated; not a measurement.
{"formula": "La12Co5S", "space_group": "C2/m", "property": "Bader charges", "method": {"name": "r²SCAN+rVV10, with Bader's analysis of the density", "program": "our DFT code", "known_error": "In our tests on over 100 crystals, our DFT code's and VASP's mean charges of an element differed by 0.01 e in the median, and by about 0.3 e at most, in perchlorates, where our DFT code's match a calculation with all the electrons."}, "notes": ["Sites are numbered by element in the order of the structure's list, and are given only where an element's atoms differ by 0.05 e or more.", "A Bader charge is not an oxidation state: in a salt it's usually smaller, and in an alloy it also counts how the atoms share the space.", "Our own script averages the atoms' charges, and gives any maximum of the density on a bond between two like atoms of a non-metal or metalloid to those atoms.", "Electrons between the atoms, as in an electride, count as an atom's unless the density has a maximum there."], "caution": "The crystal's structure or ground state is in some doubt; see the notes after the results.", "structure": {"cell": {"a": 6.983, "b": 11.901, "c": 13.353, "beta": 103.54}, "sites": [["La", "4i", 0.1319, 0, 0.3524], ["La", "4i", 0.2775, 0, 0.8886], ["La", "8j", 0.1686, 0.3313, 0.3871], ["La", "8j", 0.2376, 0.1668, 0.1155], ["Co", "2a", 0, 0, 0], ["Co", "4g", 0, 0.3324, 0], ["Co", "4h", 0, 0.1367, 0.5], ["S", "2d", 0, 0.5, 0.5]], "relaxed_in": "r²SCAN+rVV10", "starting_structure": "a calculated one from the Alexandria database"}, "values": {"mean_charges_e": {"La": 0.73, "Co": -1.47, "S": -1.44}, "charges_of_unlike_sites_e": {"La1": 0.73, "La2": 0.64, "La3": 0.79, "La4": 0.71, "Co1": -1.49, "Co2": -1.43, "Co3": -1.49}, "mean_basin_volumes_Å3": {"La": 32.8, "Co": 23.9, "S": 25.8}}, "ground_state": {"method": "r²SCAN+rVV10", "program": "our DFT code", "energy_above_hull_meV_per_atom": 125, "magnetic_order": "antiferromagnetic"}, "notes_on_the_results": {"notes": ["The remaining notes are on the crystal's structure and ground state.", "The crystal's relaxation moved far from the starting structure.", "The crystal's strongest bonds, judged by their lengths, formed layers before its relaxation, and now form a three-dimensional network.", "DFT often gives a metal weak moments that the real one lacks, so this one's may not be real."]}, "run_times": {"this_property": ["Our DFT code, r²SCAN+rVV10 single point with Bader charges (36 atoms, 84 k-points, spin-polarised): 17 min on 16 vCPUs (Intel Xeon).", "Our DFT code, r²SCAN+rVV10 single point with Bader charges (36 atoms, 84 k-points, spin-polarised): 24 min on 32 vCPUs (Intel Xeon).", "Our DFT code, r²SCAN+rVV10 single point with Bader charges, with its SCF unconverged (36 atoms, 84 k-points, spin-polarised): 19 min on 16 vCPUs (Intel Xeon).", "Together these used 22 vCPU-hours."]}}